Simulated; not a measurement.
{"formula": "Sc2Hf3N4", "space_group": "P-3m1", "property": "phonon spectrum", "method": {"name": "harmonic phonons by finite displacements in r²SCAN", "program": "The DFT code for the forces and phonopy 4.13 for the interpolation, with our own scripts for the force constants and sums", "known_error": "In our tests on crystals that r²SCAN makes metals without moments, the entropy at 298 K was typically 2% from the measured one and at worst 13% too low (13 crystals), the highest optical frequency at Γ, without any longitudinal shift, typically 4% and at worst 14% (14), and the zone's boundary wasn't tested."}, "notes": ["The force constants are from frozen waves at 8 distinct wavevectors, on a superlattice that is at least 11 Å across.", "The electrons are smeared by 0.15 eV, which weakens any anomaly that comes from the Fermi surface.", "The sums over the modes are given whether or not the crystal survives to each temperature, and leave out anharmonicity, thermal expansion and the electrons' part.", "The k-points can move a metal's low modes far: in our tests a denser mesh raised one by half in one metal, and made a large imaginary one real in another.", "An instability that the Fermi surface causes between the calculated wavevectors could be missed, as could a weak one to a uniform strain.", "The Debye temperature is that of a Debye spectrum with the same mean frequency, and can lie far from the usual one, which rests on the sound waves.", "The dispersion's lines are in the reciprocal axes of the conventional cell, and run from Γ up to the wave that doubles the primitive cell. A point with * is interpolated, which is least sure for the lowest branches, and can make a real mode imaginary.", "The values leave out spin–orbit coupling."], "structure": {"cell": {"a": 3.199, "c": 12.966}, "sites": [["Sc", "2d", "1/3", "2/3", 0.2038], ["Hf", "1a", 0, 0, 0], ["Hf", "2d", "1/3", "2/3", 0.5992], ["N", "2c", 0, 0, 0.3006], ["N", "2d", "1/3", "2/3", 0.9038]], "relaxed_in": "r²SCAN", "starting_structure": "a calculated one from the Alexandria database"}, "values": {"has_imaginary_modes": false, "highest_frequency_cm-1": 604, "optical_frequencies_at_gamma_cm-1": [75, 75, 77, 77, 129, 133, 183, 183, 185, 185, 287, 320, 414, 428, 428, 454, 477, 477, 481, 481, 497, 497, 541, 583], "frequencies_at_zone_boundary_cm-1": {"A": [41, 41, 49, 49, 79, 81, 85, 85, 137, 183, 183, 185, 185, 296, 318, 411, 428, 428, 461, 478, 478, 481, 481, 497, 497, 523, 592], "L": [119, 130, 132, 136, 145, 147, 165, 177, 212, 257, 257, 283, 292, 348, 357, 443, 453, 466, 490, 496, 500, 502, 503, 521, 534, 535, 604], "M": [121, 130, 130, 136, 147, 148, 166, 176, 212, 257, 257, 286, 291, 347, 358, 443, 456, 466, 493, 496, 498, 499, 505, 524, 524, 541, 604]}, "dispersion_cm-1": {"(ζ, 0, 0)": {"ζ = 0": [0, 0, 0, 75, 75, 77, 77, 129, 133, 183, 183, 185, 185, 287, 320, 414, 428, 428, 454, 477, 477, 481, 481, 497, 497, 541, 583], "ζ = 1/4*": [93, 96, 106, 121, 122, 128, 132, 145, 156, 213, 221, 270, 278, 296, 306, 434, 448, 452, 463, 483, 483, 487, 490, 497, 506, 547, 561], "ζ = 1/2": [121, 130, 130, 136, 147, 148, 166, 176, 212, 257, 257, 286, 291, 347, 358, 443, 456, 466, 493, 496, 498, 499, 505, 524, 524, 541, 604]}, "(ζ, ζ, 0)": {"ζ = 0": [0, 0, 0, 75, 75, 77, 77, 129, 133, 183, 183, 185, 185, 287, 320, 414, 428, 428, 454, 477, 477, 481, 481, 497, 497, 541, 583], "ζ = 1/3": [125, 125, 133, 140, 140, 180, 183, 185, 185, 288, 288, 314, 314, 322, 326, 458, 458, 487, 496, 496, 509, 509, 527, 527, 542, 542, 577], "ζ = 1/2": [121, 130, 130, 136, 147, 148, 166, 176, 212, 257, 257, 286, 291, 347, 358, 443, 456, 466, 493, 496, 498, 499, 505, 524, 524, 541, 604]}, "(0, 0, ζ)": {"ζ = 0": [0, 0, 0, 75, 75, 77, 77, 129, 133, 183, 183, 185, 185, 287, 320, 414, 428, 428, 454, 477, 477, 481, 481, 497, 497, 541, 583], "ζ = 1/4*": [23, 23, 41, 63, 63, 83, 83, 112, 137, 183, 183, 185, 185, 292, 320, 412, 428, 428, 457, 477, 477, 481, 481, 497, 497, 532, 588], "ζ = 1/2": [41, 41, 49, 49, 79, 81, 85, 85, 137, 183, 183, 185, 185, 296, 318, 411, 428, 428, 461, 478, 478, 481, 481, 497, 497, 523, 592]}}, "density_of_states": {"bin_width_cm-1": 40, "percent_of_modes": [0, 1, 8, 17, 7, 4, 4, 10, 4, 0, 2, 13, 19, 8, 3, 0]}, "mean_frequency_cm-1": 328, "mean_frequency_by_element_cm-1": {"Sc": 283, "Hf": 143, "N": 491}, "debye_temperature_of_the_mean_frequency_K": 630, "widest_gap_cm-1": 53, "branch_groups": [{"branches": 15, "range_cm-1": [0, 358], "kinetic_energy_percent": {"Hf": 60, "Sc": 39}}, {"branches": 12, "range_cm-1": [411, 604], "kinetic_energy_percent": {"N": 98}}], "zero_point_energy_meV_per_atom": 61.1, "vibrational_free_energy_meV_per_atom": {"50 K": 61, "100 K": 59, "200 K": 50, "298 K": 33, "600 K": -57, "1000 K": -232}, "vibrational_entropy_J_per_K_mol_atoms": {"50 K": 1.1, "100 K": 4.9, "200 K": 13.2, "298 K": 20.3, "600 K": 35.7, "1000 K": 47.9}, "isochoric_heat_capacity_J_per_K_mol_atoms": {"50 K": 3.0, "100 K": 8.3, "200 K": 15.9, "298 K": 19.8, "600 K": 23.4, "1000 K": 24.4}, "isochoric_specific_heat_at_298_K_J_per_g_K": 0.261, "mean_on_site_force_constant_N_per_m": {"Sc": 222, "Hf": 239, "N": 201}, "rms_displacement_along_one_axis_at_298_K_Å": {"Sc": 0.055, "Hf": 0.052, "N": 0.06}, "rms_displacement_along_one_axis_at_0_K_Å": {"Sc": 0.038, "Hf": 0.027, "N": 0.051}, "rms_displacement_by_axis_at_298_K_Å": {"Sc": {"c": 0.054, "perpendicular to c": 0.055}, "Hf": {"c": 0.054, "perpendicular to c": 0.052}, "N": {"c": 0.061, "perpendicular to c": 0.06}}}, "ground_state": {"method": "r²SCAN", "program": "dft", "energy_above_hull_meV_per_atom": 11, "magnetic_order": "none"}, "notes_on_the_results": {"notes": ["The zone's boundary is listed only where a wave doubles the cell. The softest mode there has 77% of its kinetic energy on Hf and 14% on Sc, and moves the atoms mostly perpendicular to c. Hf moves furthest."]}, "run_times": {"this_property": ["r²SCAN single point (9 atoms, 1,152 k-points): 16 s on 4 vCPUs (AMD EPYC).", "r²SCAN single point, 58 runs: from 31 s (9 atoms, 1,152 k-points) to 13 min (54 atoms, 192 k-points) on 16 vCPUs, summing to 3.2 h.", "phonopy, phonon spectrum and thermal properties from given force constants (9 atoms): 2 s on 4 vCPUs (Intel Xeon).", "phonopy, phonon density of states from given force constants (9 atoms): 1 s on 4 vCPUs (Intel Xeon).", "phonopy, phonon dispersion from given force constants (9 atoms): 1 s on 4 vCPUs (Intel Xeon).", "Together these used 51 vCPU-hours."]}}